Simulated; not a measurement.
{"formula": "MgNi2TeO6", "space_group": "P2_1/c", "property": "refractive index and optical absorption", "method": {"name": "r²SCAN+U by independent particles, moved to HSE06's gap, without excitons, local fields, phonons or spin–orbit coupling", "program": "dft", "known_error": "We have no test on magnets, and in our tests on 54 other crystals with direct gaps over 1.2 eV, it missed the refractive index measured below the gap by 3% on average."}, "notes": ["In a magnet one shift for all transitions is crude, and those within an ion's own shell, which colour many such crystals, are missing. If p, d or f levels of Te form a band edge, spin–orbit coupling mixes them, which can brighten a weak or forbidden transition, though not one that parity forbids, and can shrink the spread between polarisations.", "The onsets share the error of HSE06's gap. In our tests on 44 magnetic insulators of 3d metals, HSE06 missed the measured gap, mostly an edge of absorption, by 0.7 eV on average, and was usually too wide.", "The remaining notes are on the crystal's structure and ground state.", "In our tests on oxides of divalent Mn or Ni, the gap in r²SCAN with a U was mostly too narrow, by up to 1.8 eV.", "r²SCAN+U can choose the wrong magnetic order, or give one to a crystal that really has none."], "structure": {"cell": {"a": 5.149, "b": 5.248, "c": 9.221, "beta": 123.11}, "sites": [["Mg", "2a", 0, 0, 0], ["Ni", "4e", 0.2022, 0.0445, 0.7055], ["Te", "2d", 0.5, 0, 0.5], ["O", "4e", 0.1476, 0.1799, 0.4672], ["O", "4e", 0.2185, 0.7115, 0.3947], ["O", "4e", 0.4111, 0.1039, 0.277]], "relaxed_in": "r²SCAN+U (U = 2.4 eV on Ni)", "starting_structure": "a calculated one from the Alexandria database"}, "values": {"refractive_index_at_long_wavelengths": 1.96, "electronic_permittivity": 3.84, "refractive_index_at_589_nm": 2.0, "refractive_index_at_589_nm_by_polarisation": {"along b": 1.97, "nearly perpendicular to the ab plane": 2.0, "at 6° from a": 2.02}, "birefringence_at_long_wavelengths": 0.046, "birefringence_at_589_nm": 0.05, "abbe_number": 34, "onset_of_direct_absorption_at_1_per_μm_eV": 4.54, "onset_above_band_gap_eV": 0.5, "onset_of_direct_absorption_at_10_per_μm_eV": 5.02, "direct_absorption_at_589_nm_per_μm": 0, "efficiency_of_an_ideal_solar_cell_0.5_μm_thick_by_direct_absorption_percent": 0.0}, "ground_state": {"method": "r²SCAN+U", "program": "dft", "energy_above_hull_meV_per_atom": 68, "magnetic_order": "antiferromagnetic"}, "notes_on_the_results": {"notes": ["Every transition is moved up by 1.01 eV, which makes the least direct gap 4.06 eV, as in HSE06. The band gap in HSE06 is 4.04 eV, and without phonons nothing is absorbed between the two.", "The transition across r²SCAN+U's least direct gap, at Γ, is weak: its Kane energy 2|p|²/m is 0.05 eV, as a mean over polarisations. The first transition at that point whose mean Kane energy is 1 eV or more lies 0.71 eV higher.", "Direct absorption that is under 1 per μm, but can still matter in a thick piece, begins at the least direct gap of 4.06 eV.", "Some polarisation reaches 1 per μm at 4.49 eV, and at 4.73 eV all of them do, a spread of 0.24 eV. The first polarisation lies at 50° from c and the last along b, 90° apart.", "Up to 11 eV, the mean ε₂, smoothed, has peaks of 3.2 at 6.0 eV and 2.9 at 6.8 eV.", "The remaining notes are on the crystal's structure and ground state.", "The crystal lies 68 meV per atom above another structure of this formula, one from our own calculations in space group R3."]}, "run_times": {"this_property": ["HSE06 single point with band energies (20 atoms, 24 k-points, bands at 5 k-points, spin-polarised): 86 s on 16 vCPUs (AMD EPYC).", "r²SCAN+U single point with independent-particle optics, 2 runs (20 atoms, 200 k-points, spin-polarised): 2.2 min (1 k-point for the optics, 49 empty bands) and 21 min (71 empty bands) on 16 vCPUs (AMD EPYC).", "Together these used 6.6 vCPU-hours."]}}